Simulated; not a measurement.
{"formula": "Mg3Ni", "space_group": "Pnma", "property": "plasma frequency and Fermi velocity", "method": {"name": "r²SCAN", "program": "The DFT code and BoltzTraP2 26.3.1", "known_error": "In our tests on 28 metals, its plasma frequencies missed the measured ones by 13% in the median and were mostly too high, most of all in the magnets Fe and FeSn, at 1.7 and 2.6 times the measured."}, "notes": ["BoltzTraP2 interpolated the bands from 5676 irreducible k-points. The sums over the Fermi surface are at 300 K, without spin–orbit coupling. The plasma frequency is Drude's, unscreened. All electrons are taken to have one mean free path λ, which isn't calculated. Correlations that make electrons heavier are left out."], "structure": {"cell": {"a": 6.991, "b": 7.994, "c": 5.274}, "sites": [["Mg", "4c", 0.0326, 0.25, 0.1127], ["Mg", "8d", 0.1715, 0.0575, 0.6284], ["Ni", "4c", 0.3747, 0.25, 0.9158]], "relaxed_in": "r²SCAN", "starting_structure": "a calculated one from the Alexandria database"}, "values": {"plasma_frequency_eV": 4.73, "rms_fermi_velocity_1e5_m_per_s": 5.79, "resistivity_times_mean_free_path_1e-16_ohm_m2": 13.7, "lowest_plasma_frequency_eV": 4.09, "highest_plasma_frequency_eV": 5.07, "resistivity_times_mean_free_path_along_best_axis_1e-16_ohm_m2": 11.9, "resistivity_times_mean_free_path_along_worst_axis_1e-16_ohm_m2": 17.0}, "ground_state": {"method": "r²SCAN", "program": "dft", "energy_above_hull_meV_per_atom": 38, "magnetic_order": "none"}, "notes_on_the_results": {"notes": ["The plasma frequency is 5.07 eV along b, 4.96 along a and 4.09 along c, with a root mean square of 4.73. On their own k-mesh, these sums have 0.47 states per eV and atom at the Fermi level.", "The resistivity times λ is 11.9 × 10⁻¹⁶ Ω m² along b, 13.2 along a and 17.0 along c, with a harmonic mean of 13.7."]}, "run_times": {"this_property": ["r²SCAN single point with band energies, 16 runs (16 atoms, 160 k-points): from 6 s (bands at 60 k-points) to 93 s (bands at 858 k-points) on 16 vCPUs, summing to 10 min.", "BoltzTraP2, band interpolation and Boltzmann transport, 5 runs (16 atoms, 8 bands): from 4 s (60 irreducible k-points) to 28 s (2,187 irreducible k-points) on 4 vCPUs (AMD EPYC), summing to 51 s.", "BoltzTraP2, band interpolation and Boltzmann transport (16 atoms, 8 bands, 5,676 irreducible k-points): 96 s on 32 vCPUs (AMD EPYC).", "Together these used 3.7 vCPU-hours."]}}